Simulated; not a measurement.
{"formula": "Bi2Se3", "space_group": "Pnma", "property": "point defect", "of": {"defect": "Se on Bi's site", "site": ["Bi", "4c", 0.0147, 0.25, 0.171]}, "method": {"name": "r²SCAN+rVV10 supercell at one k-point, searched from several starting structures in PBEsol, corrected for its size, and set against HSE06's band edges", "program": "VASP 6.6.1, with our DFT code for the band edges and the permittivity, and pydefect 0.10.1 for the correction", "known_error": "This sort of defect wasn't checked systematically, but donors' levels deeper than 0.1 eV were 0.4 eV from measured ones on average, and anion vacancies' 0.6 eV; formation energies were 0.5 eV off for Schottky and Frenkel pairs, nearly all in halides, and a like calculation of neutral oxygen vacancies was 0.8 eV off."}, "notes": ["Charges from +1 to −1 were calculated, in a supercell of 60 atoms whose images lie 11.5 Å apart. There, at one mean-value k-point, away from Γ, VASP relaxed eleven defect structures with PBEsol, and then, with r²SCAN+rVV10, the best at each charge that the defect held. A relaxation stops, often at its first step in the second functional, once it is predicted to gain under 4 meV more in the first or 8 meV in the second, and that gain is counted. One that runs out of steps may have up to 50 meV left. The size correction (after Kumagai and Oba) uses a static permittivity of 19 to 109 by axis. Of two sites it is on the one that is lowest at a charge of +1, by 0.05 eV in PBEsol. Its other charges were started only there, and on another site its levels may differ.", "The remaining notes are on the crystal's structure and ground state.", "A real form can lie above another if it is made at high pressure or temperature. DFT can also misrank two forms, as r²SCAN puts rutile above anatase, and hcp Co above bcc.", "Without spin–orbit coupling, the gap in r²SCAN+rVV10 of a compound of Pb, Bi or Po can be far wider than the real one, as it is in PbTe and Bi₂Te₃.", "With spin–orbit coupling a gap in r²SCAN+rVV10 is usually too narrow, so it needn't be nearer the real one than the gap without."], "caution": "Some of these results are doubtful; see the notes after them.", "structure": {"cell": {"a": 11.963, "b": 4.121, "c": 11.541}, "sites": [["Bi", "4c", 0.0147, 0.25, 0.171], ["Bi", "4c", 0.3449, 0.25, 0.9614], ["Se", "4c", 0.0534, 0.25, 0.633], ["Se", "4c", 0.2161, 0.25, 0.3027], ["Se", "4c", 0.3745, 0.25, 0.5531]], "relaxed_in": "r²SCAN+rVV10", "starting_structure": "a measured one from the Crystallography Open Database"}, "values": {"host_band_gap_eV": 1.53, "stable_charges": [1, -1], "transition_levels": [{"charges": "+1/-1", "above_valence_band_eV": 0.65, "below_conduction_band_eV": 0.88}], "formation_energy_with_fermi_level_at_valence_band_top_eV": {"+1": 0.12, "0": 1.03, "-1": 1.41}, "formation_energy_with_fermi_level_in_mid_gap_eV": 0.65, "growth_for_these_energies": {"favours_the_defect": "most", "chemical_potentials_from_elements_at_0_K_eV": {"Se": 0.0, "Bi": -1.07}, "in_equilibrium_with": ["elemental Se"]}, "opposite_growth": {"chemical_potentials_from_elements_at_0_K_eV": {"Se": -0.68, "Bi": -0.05}, "in_equilibrium_with": ["solid Bi₈Se₉ from the Materials Project"], "adds_to_formation_energy_eV": 1.69}, "capture_of_a_carrier": {"charge_before": 0, "captures": "hole", "zero_phonon_line_eV": 0.91, "relaxation_energy_eV": 0.56, "mean_phonon_energy_meV": 9, "huang_rhys_factor": 62.5, "classical_barrier_to_nonradiative_capture_eV": 0.05, "emission_peak_if_radiative_eV": null, "emission_width_at_300_K_eV": null}}, "ground_state": {"method": "r²SCAN+rVV10", "program": "our DFT code", "energy_above_hull_meV_per_atom": 11, "magnetic_order": "none"}, "notes_on_the_results": {"notes": ["Aligned by the mean electrostatic potential, HSE06's valence-band top lies 0.19 eV below r²SCAN+rVV10's, and its conduction-band bottom 0.08 eV above r²SCAN+rVV10's, whose gap is 1.26 eV with the supercell's settings. These values leave out spin–orbit coupling, which narrows the ground state's gap by 0.48 eV. Unless it is said below, a deep level stays put while those edges move, so its depth changes by that edge's shift.", "The level (+1/−1) takes more than one electron at once (negative U), and there the charge 0 lies 0.26 eV higher.", "At a charge of +1, it has 5 Se at 2.42 to 3.32 Å, where Bi had 6 Se at 2.80 to 3.17 Å (of which 1 Se is now 3.33 Å away), and lies 0.5 Å off the site. At a charge of −1, it has 3 Se at 2.42 to 3.12 Å, where Bi had 6 Se at 2.80 to 3.17 Å (of which 3 Se are now 3.80 to 4.01 Å away), and lies 1.2 Å off the site.", "At a charge of 0 the defect can capture a hole from the valence-band top, which frees 0.91 eV. The atoms then move, by 7.5 amu^½ Å in mass-weighted distance, and give 0.56 eV to phonons, so the emission peaks at 0.35 eV. Of that relaxation, 0.07 eV is the correction for the cell's size, mostly for the ions' polarisation beyond it. The motion and its forces are only those within the cell. By the forces that set off that motion, the phonons' mean energy is 9 meV, and so the Huang–Rhys factor is 63. That makes the band 0.17 eV wide at half its height in the cold, and 0.40 eV at 300 K. The two states' parabolas cross 0.05 eV up, which is the classical barrier to capture without light. Any error in HSE06's gap passes into these energies. This capture is at the level (+1/0), 0.91 eV above the valence-band top and 0.62 eV below the conduction-band bottom. That isn't among the levels above, since the state at a charge of 0 misses being stable by 0.26 eV where it comes nearest. In that state, with one unpaired electron and 64% of the atoms' spin on two Se, it has 5 Se at 2.36 to 3.29 Å, where Bi had 6 Se at 2.80 to 3.17 Å (of which 1 Se is now 3.42 Å away), and lies 0.5 Å off the site. Stiff modes rule the phonons' mean energy, so the Huang–Rhys factor is a lower bound. By these energies so much of what the capture frees goes to phonons that it would hardly give light, so its peak and width are only for information. In our tests in GaN, this method's emission peaks were 0.15 to 0.9 eV too low.", "With the Fermi level less than 0.12 eV below the conduction-band bottom its energy is below zero, so it would form until it had pushed the Fermi level back.", "Places off the site weren't searched at a charge of +1, and so small an ion may lie lower at one. Only the nearest neighbours are listed, so longer bonds may be left out.", "The remaining notes are on the crystal's structure and ground state.", "The crystal lies 11 meV per atom above another structure of this formula, a measured one (COD 9011965) in space group R-3m.", "The ground state's band edges weren't searched for again with spin–orbit coupling, so its gap with that may be too wide."]}, "run_times": {"this_property": ["Our DFT code, r²SCAN single point (20 atoms, 20 k-points): 21 s on 4 vCPUs (AMD EPYC).", "Our DFT code, r²SCAN single point (20 atoms, 84 k-points): 16 s on 16 vCPUs (AMD EPYC).", "Our DFT code, r²SCAN single point with band energies, 4 runs (20 atoms, 20 k-points): from 13 s (bands at 22 k-points) to 20 s (bands at 55 k-points) on 16 vCPUs (AMD EPYC), summing to 68 s.", "Our DFT code, r²SCAN single point with band energies (20 atoms, 32 k-points, bands at 4 k-points): 22 s on 4 vCPUs (AMD EPYC).", "Our DFT code, HSE06 single point with band energies (20 atoms, 32 k-points, bands at 5 k-points): 4.8 min on 32 vCPUs (AMD EPYC).", "Our DFT code, r²SCAN DFPT Γ-point phonons, permittivity and Born charges with their ground state (20 atoms, 40 k-points, further k-points of its own for the field's response): 4.8 min on 16 vCPUs (AMD EPYC).", "pydefect, finite-size charge corrections, 12 runs: 2 to 3 s each on 4 vCPUs, summing to 25 s.", "Its runs, timed or not, include those on the perfect crystal, and any on an element, but not those behind its hull of competing phases."]}}